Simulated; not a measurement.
{"formula": "Sc2Co3Ir", "space_group": "R-3m", "property": "orbital make-up of the electronic states", "method": {"name": "r²SCAN, with Löwdin's projections of the states", "program": "our DFT code", "known_error": "In our tests on 61 crystals, our DFT code and VASP agreed within 0.05 eV on a centre and 1 point on a share nine times in ten, but another choice of orbitals often changes a share by 10 to 60% of itself, and typically moves a centre by 0.1 eV, or by 0.3 for an early metal's d and 0.7 for a metal's p."}, "notes": ["Our DFT code projects the states on free atoms' orbitals, made orthogonal by Löwdin's method, and our own script averages over energy, so counts and shares are approximate.", "A shell's centre is the mean energy of the middle 80% of its filled states, over all its element's atoms, and its marks are the means around their 10% and 90% points. Its count includes its share of the bonds, so a formally empty shell has one too.", "Energies are from the Fermi level, and states are counted down to −12 eV, or −17 for Sc 3d. A shell may have gaps between its marks, so its centre is a mean and needn't be a level. Weight in a distant band can pull a mark far out, and the centre too.", "Densities of states are of both spins, and are converged to about 5%, except beside narrow peaks and in dips. Those at the Fermi level are averaged over about 0.1 eV, so beside a steep edge they take in its tail.", "The rest of the states lies in shells that aren't named, such as most elements' outer s, or in no orbital, as between the atoms. Most metals' empty p shells aren't projected on, so their neighbours' counts and shares take in part of that weight.", "The d shell of Sc is wide enough to take in part of the neighbours' states, so its weight in the filled states and at the Fermi level can be too high.", "These states are calculated without spin–orbit coupling, which would split Ir 5d.", "The remaining notes are on the crystal's structure and ground state.", "r²SCAN puts the magnetic metals Cr, Fe and Co too low in energy beside many of their compounds, so one that has been made can seem unstable, most of all where that element is among its competing phases.", "r²SCAN can give a metal moments that are too large, or that the real one lacks, and can choose the wrong order."], "values": {"filled_shells": {"Sc 3d": {"electrons_per_atom": 1.9, "centre_eV": -2.41, "lower_mark_eV": -4.7, "upper_mark_eV": -0.5}, "Co 3d": {"electrons_per_atom": 7.8, "centre_eV": -2.62, "lower_mark_eV": -4.4, "upper_mark_eV": -0.9}, "Ir 5d": {"electrons_per_atom": 8.1, "centre_eV": -3.26, "lower_mark_eV": -4.7, "upper_mark_eV": -1.2}}, "states_at_the_fermi_level_per_eV_per_atom": 0.73, "mean_states_per_eV_per_atom_in_ranges_from_the_fermi_level": {"−1.5 to 0 eV": 0.89, "−0.3 to 0 eV": 0.68, "0 to 0.3 eV": 0.71, "0 to 1.5 eV": 0.97}, "shares_at_the_fermi_level_percent": {"Co 3d": 58, "Sc 3d": 16, "Ir 5d": 13, "the rest": 13}, "states_at_the_fermi_level_per_eV_per_atom_of_its_element": {"Sc 3d": 0.35, "Co 3d": 0.84, "Ir 5d": 0.58}}, "structure": {"cell": {"a": 4.797, "c": 13.105}, "sites": [["Sc", "6c", 0, 0, 0.382], ["Co", "9d", 0.5, 0, 0.5], ["Ir", "3a", 0, 0, 0]], "relaxed_in": "r²SCAN", "starting_structure": "a calculated one from the Alexandria database"}, "ground_state": {"method": "r²SCAN", "program": "our DFT code", "energy_above_hull_meV_per_atom": 18, "magnetic_order": "ferromagnetic"}, "notes_on_the_results": {"notes": ["Within 1.5 eV of the Fermi level the density of states, per eV and atom and averaged over about 0.1 eV, is highest (1.58) at the lower end of that range. Within 1.5 eV of the Fermi level it is lowest (0.64) at −0.25 eV."]}, "run_times": {"this_property": ["Our DFT code, r²SCAN single point with density of states (6 atoms, 9×9×9 k-mesh, 17×17×17 k-mesh for the density of states, spin-polarised): 31 s on 16 vCPUs (AMD EPYC)."]}}